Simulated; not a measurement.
{"material": "amorphous Ge₄₀Se₆₀", "nominal_atomic_percent": {"Ge": 40.0, "Se": 60.0}, "how_its_cells_were_made": "A learned potential (a NEP) cooled 6 melts of about 100 atoms (starting temperature 1200 K) at 0.7 K/ps, under 0.3 GPa, and another, PET-MAD, annealed them. VASP, in r²SCAN+rVV10 without spin, then relaxed each glass's atoms and volume at 0 K. The melts were cooled under a load, which was chosen to bring six trial glasses near their measured densities. So fast a quench leaves more disorder than a real glass has, and the composition may really crystallise or unmix.", "cell": "Number 2 of 6. One cell's values scatter about the glass's.", "atoms_in_the_cell": {"Ge": 40, "Se": 60}, "structure": {"method": "A learned potential's quench, last relaxed in r²SCAN+rVV10 by our DFT code.", "cubic_cell_side_angstrom": 14.277, "positions_angstrom": {"Ge": [[0.81, 7.29, 11.51], [12.08, 13.96, 13.81], [8.0, 11.03, 3.12], [9.61, 13.97, 2.09], [10.39, 10.74, 9.14], [1.38, 14.02, 13.3], [12.3, 1.36, 7.75], [13.53, 6.61, 0.7], [10.4, 6.87, 2.52], [8.53, 13.28, 12.84], [12.98, 10.25, 6.21], [5.48, 2.93, 6.28], [12.42, 5.58, 7.82], [8.6, 5.19, 10.36], [5.77, 13.7, 1.08], [2.15, 14.11, 1.39], [6.86, 0.15, 4.33], [4.64, 11.16, 11.53], [9.51, 3.98, 7.2], [5.39, 11.6, 5.65], [4.74, 13.68, 11.57], [4.57, 5.47, 3.75], [9.81, 5.57, 13.88], [5.47, 4.27, 9.01], [12.46, 13.18, 5.3], [3.97, 8.55, 6.28], [6.86, 8.31, 4.37], [11.8, 7.49, 10.54], [4.39, 6.03, 10.48], [13.1, 0.11, 3.22], [1.86, 3.52, 2.07], [2.43, 10.84, 0.24], [0.83, 7.47, 7.78], [7.47, 12.61, 9.74], [11.25, 12.92, 10.2], [2.6, 5.17, 12.96], [6.36, 5.75, 13.3], [12.97, 3.38, 4.59], [11.25, 9.43, 0.22], [3.22, 7.54, 13.6]], "Se": [[11.5, 3.35, 8.81], [9.32, 6.22, 8.37], [13.74, 1.17, 13.12], [10.53, 4.85, 11.75], [11.74, 12.06, 12.38], [11.8, 11.09, 4.34], [9.09, 9.1, 4.1], [0.57, 5.16, 7.51], [4.39, 3.12, 4.21], [14.14, 8.66, 9.64], [6.32, 8.51, 6.66], [0.17, 4.85, 3.55], [0.96, 3.9, 13.98], [4.72, 11.08, 14.0], [2.21, 11.94, 2.31], [8.38, 11.33, 8.0], [11.56, 4.9, 1.03], [10.72, 0.06, 6.55], [6.28, 5.05, 6.87], [3.21, 7.28, 4.45], [6.5, 0.44, 13.06], [5.51, 7.74, 14.26], [14.08, 1.99, 6.28], [12.68, 12.75, 1.51], [6.86, 6.14, 3.47], [10.1, 9.3, 10.98], [13.05, 0.13, 9.66], [3.12, 10.7, 5.87], [5.75, 10.14, 3.24], [7.32, 6.88, 11.42], [5.67, 14.05, 9.29], [12.7, 8.04, 12.98], [7.46, 3.16, 9.98], [11.68, 2.01, 3.09], [2.78, 8.76, 11.65], [4.06, 2.53, 8.14], [9.23, 7.79, 0.3], [8.45, 12.69, 4.75], [10.1, 0.94, 14.15], [7.86, 4.36, 0.23], [7.47, 1.16, 2.26], [7.15, 11.17, 11.61], [1.9, 8.63, 0.98], [4.03, 1.2, 1.2], [0.06, 8.38, 5.67], [12.39, 8.35, 2.27], [8.68, 11.74, 1.0], [4.67, 13.6, 4.35], [14.07, 12.25, 6.82], [11.39, 4.99, 5.52], [4.77, 4.17, 12.45], [2.02, 5.08, 10.61], [1.05, 0.89, 3.26], [3.14, 7.81, 8.36], [9.21, 14.24, 10.39], [1.05, 11.71, 12.77], [3.49, 5.38, 1.68], [2.77, 0.82, 11.67], [11.36, 9.22, 7.6], [7.39, 1.49, 6.2]]}}, "density": {"method": "The volume that VASP's r²SCAN+rVV10 gave after the learned potential's quench.", "known_error": "It was about 4% under the measured density in 32 chalcogenide glasses and films.", "g_per_cm3": 4.36}, "thermal_conductivity": {"method": "Calculated by the harmonic theory of Allen and Feldman, in r²SCAN+rVV10 without spin, by our plane-wave PAW DFT code. That relaxed the cell's atoms again at its volume, to 0.003 eV/Å, and found its force constants by perturbation theory, at 300 eV and Γ. They were interpolated to 4×4×4 wavevectors, with the long-ranged forces of the Born charges. A mode's diffusivity sums its couplings to the others by the heat flux, and we gave that sum's delta function a Gaussian's standard deviation of 0.41 meV, which is four spacings of the lower half of the modes. The modes have Bose–Einstein statistics, and the structure is frozen at every temperature. Anharmonicity, the long free paths of sound waves, any electrons' heat and a film's interfaces are left out.", "known_error": "It usually reads low, and it failed its check on changes. For about 35 chalcogenide glasses and films at room temperature, it gave a median of about 0.75 of the measured value, and 0.6 to 1.15 for eight in ten. Most bulk selenides read about 0.7, as did Ge₂Sb₂Te₅, the best-measured film, while one laboratory's films and two Te-rich glasses mostly read high. It followed the changes among bulk Ge–Ga–Se glasses, but among like tellurides it did worse than assuming none. Other temperatures are unchecked, and many such glasses soften or crystallise below 600 K.", "at_300_k_w_per_m_k": 0.165, "along_x_y_and_z_at_300_k_w_per_m_k": [0.18, 0.154, 0.161], "by_temperature_w_per_m_k": {"100 K": 0.144, "150 K": 0.155, "200 K": 0.161, "250 K": 0.163, "300 K": 0.165, "400 K": 0.166, "500 K": 0.167, "600 K": 0.168}}, "dielectric_response": {"method": "Perturbation theory in r²SCAN+rVV10 by our DFT code, on one shifted k-point, with the ions' part from the harmonic modes at Γ. One soft mode can dominate that part in a cell.", "known_error": "These weren't checked against measurements, and defect levels in a quenched cell's gap can inflate them. In 99 chalcogenide cells the electronic constant was a median 6% above that of a method in VASP, and the static one 9%.", "electronic_dielectric_constant": 7.61, "static_dielectric_constant": 12.0, "mean_born_charges_e": {"Ge": 2.28, "Se": -1.52}}, "run_times": ["r²SCAN+rVV10 relaxation, perturbation theory with a field and Allen–Feldman sums in our DFT code (100 atoms): 1,065 s on 16 vCPUs (AMD EPYC)."]}